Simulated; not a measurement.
{"formula": "K5CuSb2", "space_group": "R-3m", "property": "band gap", "method": {"name": "HSE06, without phonons or spin–orbit coupling, but for the values that name the coupling", "program": "dft", "known_error": "In our tests on 80 compounds of Cu or Ag, HSE06 missed the measured gap by 0.35 eV on average, and was usually too narrow."}, "notes": ["The change that spin–orbit coupling makes to the gap is from HSE06 made self-consistent with it.", "Coordinates of k are in the reciprocal axes of the conventional cell."], "values": {"band_gap_eV": 1.5, "gap_type": "indirect", "valence_top_at": "zone-boundary point k = (0, 0, 1.5)", "conduction_bottom_at": "Γ", "least_direct_gap_eV": 1.66, "least_direct_gap_at": "Γ", "band_gap_with_spin_orbit_eV": 1.34, "least_direct_gap_with_spin_orbit_eV": 1.51}, "structure": {"cell": {"a": 5.892, "c": 27.878}, "sites": [["K", "3a", 0, 0, 0], ["K", "6c", 0, 0, 0.1364], ["K", "6c", 0, 0, 0.2834], ["Cu", "3b", 0, 0, 0.5], ["Sb", "6c", 0, 0, 0.4114]], "relaxed_in": "r²SCAN+rVV10", "starting_structure": "a calculated one from the Materials Project"}, "ground_state": {"method": "r²SCAN+rVV10", "program": "dft", "energy_above_hull_meV_per_atom": 4, "band_gap_eV": 1.33, "band_gap_with_spin_orbit_eV": 1.2, "magnetic_order": "none"}, "notes_on_the_results": {"notes": ["The remaining notes are on the crystal's structure and ground state.", "An estimate puts this formula's other structure higher. It rests on a stored DFT result in the DFT code's r²SCAN, shifted by a fit to the scale of the DFT code's r²SCAN+rVV10. Only the shift depends on a structure that a learned potential relaxed."]}, "run_times": {"this_property": ["HSE06 single point with band energies, 2 runs (8 atoms): 11 s (16 k-points, bands at 1 k-point) and 21 s (64 k-points, bands at 2 k-points) on 16 vCPUs (AMD EPYC).", "HSE06+SOC single point with band energies (8 atoms, 16 k-points, bands at 1 k-point): 51 s on 16 vCPUs (AMD EPYC).", "Together these used 22 vCPU-minutes."]}}